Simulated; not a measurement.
{"formula": "AsS2", "space_group": "P-1", "property": "Seebeck coefficient against doping and temperature", "of": {"carriers": "holes"}, "method": {"name": "Boltzmann equation at a constant relaxation time, on HSE06's bands with spin–orbit coupling, as our own script fitted them to its levels and r²SCAN's", "program": "The DFT code and BoltzTraP2 26.3.1", "known_error": "In our only tests with gaps over 1 eV in r²SCAN, on three oxides and TiCoSb, whose gaps reach 2.2 eV, it fell short of all 14 measured coefficients, typically by a third."}, "notes": ["BoltzTraP2 interpolated the bands from 688 k-points that symmetry leaves distinct, and misses further points near the edges by about 1 meV.", "Each mass is that of one parabolic band with as many holes and the same conductivity or Seebeck coefficient.", "While one sign of carrier conducts, the coefficient depends on how the relaxation time changes with energy, and not on its length. The second set of values has scattering in proportion to the density of states, which in doped crystals missed measurements by more, nearly always falling short, and sometimes had the wrong sign.", "The highest power factor is sought among the dopings of 10¹⁷ to 10²¹ per cm³ that give the coefficient the carriers' own sign, and leave the Fermi level within 0.5 eV of the gap.", "Doping only moves the Fermi level in the static crystal's bands, which is crude at 10²¹ per cm³. Phonon drag and polarons are left out, and whether the crystal can be so doped or so heated isn't calculated.", "The remaining notes are on the crystal's structure and ground state.", "The gap in r²SCAN+rVV10 is typically 20 to 30% too narrow, by our tests."], "caution": "Some of these results are doubtful; see the notes after them.", "values": {"net_doping_per_cm3": [1e+18, 1e+19, 1e+20, 1e+21], "seebeck_coefficient_microvolt_per_K": {"300 K": [628, 430, 234, 74], "600 K": [706, 508, 311, 128], "900 K": [752, 553, 356, 165]}, "seebeck_coefficient_with_scattering_by_density_of_states_microvolt_per_K": {"300 K": [591, 393, 202, 31], "600 K": [662, 464, 266, 80], "900 K": [704, 506, 308, 118]}, "seebeck_coefficient_by_axis_microvolt_per_K": {"best conducting": {"300 K": [629, 431, 236, 76], "600 K": [708, 510, 313, 129], "900 K": [750, 552, 354, 162]}, "second": {"300 K": [626, 428, 232, 66], "600 K": [700, 502, 305, 122], "900 K": [751, 553, 355, 169]}, "third": {"300 K": [602, 405, 214, 92], "600 K": [728, 530, 337, 183], "900 K": [811, 613, 417, 237]}}, "conductivity_over_relaxation_time_1e18_per_ohm_m_s": {"300 K": [0.04, 0.39, 3.9, 34], "600 K": [0.034, 0.34, 3.4, 30], "900 K": [0.029, 0.29, 2.8, 25]}, "conductivity_over_relaxation_time_by_axis_1e18_per_ohm_m_s": {"best conducting": {"300 K": [0.084, 0.84, 8.3, 73], "600 K": [0.074, 0.74, 7.3, 65], "900 K": [0.062, 0.62, 6.1, 55]}, "second": {"300 K": [0.033, 0.33, 3.2, 26], "600 K": [0.027, 0.27, 2.7, 22], "900 K": [0.022, 0.22, 2.2, 19]}, "third": {"300 K": [0.0021, 0.021, 0.2, 1.5], "600 K": [0.0018, 0.018, 0.17, 1.7], "900 K": [0.0018, 0.018, 0.18, 1.8]}}, "fermi_level_below_the_valence_band_top_eV": {"300 K": [-0.13, -0.07, 0.0, 0.11], "600 K": [-0.31, -0.19, -0.07, 0.09], "900 K": [-0.51, -0.33, -0.15, 0.05]}, "conductivity_mass_in_electron_masses": {"300 K": [0.71, 0.71, 0.72, 0.84], "600 K": [0.82, 0.82, 0.83, 0.95], "900 K": [0.98, 0.98, 0.99, 1.1]}, "seebeck_mass_in_electron_masses": {"300 K": [2.8, 2.8, 2.8, 2.5], "600 K": [2.6, 2.6, 2.6, 2.5], "900 K": [2.5, 2.5, 2.5, 2.4]}, "highest_power_factor_over_relaxation_time_1e10_W_per_m_K2_s": {"300 K": 25, "600 K": 52, "900 K": 70}, "doping_at_that_power_factor_per_cm3": {"300 K": 3e+20, "600 K": 6e+20, "900 K": 9e+20}, "seebeck_coefficient_at_that_power_factor_microvolt_per_K": {"300 K": 160, "600 K": 164, "900 K": 177}, "gap_of_these_bands_eV": 2.31}, "structure": {"cell": {"a": 3.878, "b": 5.65, "c": 7.351, "alpha": 68.69, "beta": 75.16, "gamma": 83.05}, "sites": [["As", "2i", 0.2328, 0.427, 0.2235], ["S", "2i", 0.2674, 0.7641, 0.9393], ["S", "2i", 0.4727, 0.3548, 0.6394]], "relaxed_in": "r²SCAN+rVV10", "starting_structure": "a calculated one from the Alexandria database"}, "ground_state": {"method": "r²SCAN+rVV10", "program": "dft", "energy_above_hull_meV_per_atom": 78, "magnetic_order": "none"}, "notes_on_the_results": {"notes": ["The bands are r²SCAN's, corrected by a fit to HSE06's own levels at 71 k-points. Near the edges the fit misses a point that is left out of it by about 7 meV, on average.", "The bands have a gap of 2.31 eV, against a gap of 1.72 eV in r²SCAN with spin–orbit coupling.", "Within 0.3 eV of their top, the valence bands have maxima at a point near k = (−0.19, 0.31, 0.37) (2 valleys), at a point near k = (0.2, 0.11, 0.58) (2 valleys), at Γ (one valley, 0.13 eV lower) and at a point near k = (0.27, 0.36, 0.72) (2 valleys, 0.23 eV lower). Here k is in the reciprocal axes of the conventional cell. Valleys with a barrier of under 15 meV between them count as one.", "The values without an axis are for grains of all orientations side by side. In so low a symmetry the axes are the conductivity's principal ones, which are found anew at each doping and temperature. It can conduct under 5% as well along the third as it does at best, so the coefficient there is of little use.", "The remaining notes are on the crystal's structure and ground state.", "Another structure of this formula, one from OQMD in space group C2, whose strongest bonds, judged by their lengths, form layers, lies 62 meV per atom below the crystal.", "Another structure of this formula, one from the Materials Project in space group P2_1, lies 59 meV per atom below the crystal."]}, "run_times": {"this_property": ["r²SCAN single point, 2 runs (6 atoms): 9 s (72 k-points) and 17 s (300 k-points) on 4 vCPUs (AMD EPYC).", "r²SCAN single point with band energies (6 atoms, 72 k-points, bands at 261 k-points): 6 s on 16 vCPUs (AMD EPYC).", "r²SCAN single point with band energies, 3 runs (6 atoms, 72 k-points): from 7 s (bands at 15 k-points) to 14 s (bands at 134 k-points) on 4 vCPUs (AMD EPYC), summing to 30 s.", "r²SCAN+SOC single point with band energies, 8 runs (6 atoms, 72 k-points): from 6 s (bands at 23 k-points) to 16 s (bands at 137 k-points) on 16 vCPUs (AMD EPYC), summing to 95 s.", "Gaussian-process model of a hybrid's correction to the bands, 3 runs: 1 to 2 s each on 4 vCPUs (AMD EPYC), summing to 5 s.", "HSE06+SOC single point with band energies, 2 runs (6 atoms, 45 k-points, light settings): 42 s (bands at 20 k-points) and 45 s (bands at 28 k-points) on 16 vCPUs (AMD EPYC).", "BoltzTraP2, band interpolation and Boltzmann transport (6 atoms, 6 bands, 688 irreducible k-points): 15 s on 4 vCPUs (AMD EPYC).", "BoltzTraP2, band interpolation and search for valleys (6 atoms, 6 bands, 688 irreducible k-points): 11 s on 4 vCPUs (AMD EPYC).", "Together these used 56 vCPU-minutes."]}}